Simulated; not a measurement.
{"formula": "Rb2Cu2NiF6", "space_group": "C2/m", "property": "magnetic ordering temperature, exchange couplings and magnons", "method": {"name": "r²SCAN+U (U = 2.4 eV on Ni) fit to collinear orders' energies, with a classical Monte Carlo", "program": "The DFT code and UppASD 6.0.2", "known_error": "On oxides and fluorides with a U it was mostly too low, and came within a quarter of the measured ordering temperature for 7 of 9 in our first test but only 1 of 11 in a second, where it gave 0.1 to 2 times the measured one, and it was far too high for a ferromagnetic iodide."}, "notes": ["The couplings are from the energies of collinear orders, with the relaxed crystal held. 10 runs were made, in cells of up to 22 atoms. The k-meshes have 30 points.", "They are fitted to E = −Σ J e·e over pairs of unit vectors, so a positive J favours parallel spins. There are 5 couplings, out to 8.7 Å, which take in those of longer bonds. They have as many terms as there are energies, so nothing tests the fit.", "The magnons are from linear spin-wave theory without anisotropy.", "The Curie–Weiss temperature is much rougher than an ordering temperature, and can have the wrong sign where couplings compete.", "A coupling's neighbours are the number of such pairs that an atom of its first site has, on average.", "With the same couplings, quantum spins S would have mean-field and Curie–Weiss temperatures (S + 1)/S times as large as these classical ones.", "With a U the couplings and magnons may still be too strong. Classical spins order too low, which can hide that in the temperature.", "The remaining notes are on the crystal's structure and ground state.", "In our tests on five chlorides and bromides, the gap in r²SCAN with a U was up to 1.5 eV too narrow. We have tested no fluoride, whose gap may be several eV too narrow.", "r²SCAN+U can choose the wrong magnetic order, or give one to a crystal that really has none."], "values": {"neel_temperature_K": 8.8, "mean_field_temperature_K": 12, "curie_weiss_temperature_K": -12, "model_keeps_the_order": true, "magnon_bandwidth_meV": 3.1, "fastest_magnon_speed_km_per_s": 2.2, "slowest_magnon_speed_km_per_s": 1.3, "mean_spins_with_what_they_induce_μB": {"Ni": 2.0}, "chief_couplings": [{"pair": "Ni–Ni", "distance_Å": 5.93, "neighbours": 2, "spins": "opposed", "J_meV": -0.55}, {"pair": "Ni–Ni", "distance_Å": 5.99, "neighbours": 4, "spins": "opposed", "J_meV": -0.39}, {"pair": "Ni–Ni", "distance_Å": 6.35, "neighbours": 2, "spins": "parallel", "J_meV": -0.03}, {"pair": "Ni–Ni", "distance_Å": 6.68, "neighbours": 4, "spins": "parallel", "J_meV": -0.01}, {"pair": "Ni–Ni", "distance_Å": 8.69, "neighbours": 4, "spins": "opposed", "J_meV": -0.11}]}, "structure": {"cell": {"a": 10.168, "b": 6.351, "c": 5.934, "beta": 116.09}, "sites": [["Rb", "4i", 0.2167, 0, 0.6698], ["Cu", "4i", 0.4558, 0, 0.261], ["Ni", "2a", 0, 0, 0], ["F", "4i", 0.2198, 0, 0.1782], ["F", "8j", -0.0037, 0.2158, 0.2474]], "relaxed_in": "r²SCAN+U (U = 2.4 eV on Ni)", "starting_structure": "a calculated one from the Alexandria database"}, "ground_state": {"method": "r²SCAN+U", "program": "dft", "energy_above_hull_meV_per_atom": 179, "magnetic_order": "antiferromagnetic"}, "notes_on_the_results": {"notes": ["All of one atom's couplings add up to: Ni +3.00 meV. In such a sum each counts as positive where it favours this order. In the model, parallel spins lie 3.1 meV per spin above this order, with the structure held.", "In the model this order is stable against every small turn, so no spiral, canting or other order lies lower."]}, "run_times": {"this_property": ["r²SCAN+U single point, 6 runs (22 atoms, 30 k-points, spin-polarised): 41 to 61 s each on 4 vCPUs (Intel Xeon), summing to 5.2 min.", "r²SCAN+U single point, 4 runs (22 atoms, 30 k-points, spin-polarised): 12 to 20 s each on 16 vCPUs (Intel Xeon), summing to 59 s.", "UppASD, classical Heisenberg Monte Carlo temperature scan with the model's ground state and spin waves (2 spins and 16 couplings per cell, supercells of some thousands of spins): 15 s on 16 vCPUs (AMD EPYC).", "Together these used 41 vCPU-minutes."]}}